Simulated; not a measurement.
{"formula": "NpIBr6", "space_group": "C2/m", "property": "magnetic ground state among collinear orders", "method": {"name": "r²SCAN+rVV10", "program": "dft", "known_error": "On compounds of Ce, Yb and the actinides in our tests, it told rightly whether a magnet has a net moment or is an antiferromagnet in 29 of 41, and gave moments to 30 of 43 that have no magnetic order."}, "notes": ["The moments are spins alone, and a site's is that within a sphere whose radius is about 0.4 of its atom's shortest bond.", "A label such as Br2 counts that element's sites, in the structure's order.", "The values with spin–orbit coupling rest on a further run, with no atom moved and the spins started along c. All the others leave it out. A small change in an actinide's spin doesn't show that the coupling matters little.", "A partly filled 5f shell has several states in r²SCAN, and a calculation can end in one that is up to 0.1 eV per atom above the lowest, with another gap and another ranking of the magnetic orders.", "The moments on neptunium are the spins alone, without the orbital moment, which opposes the spin and is usually as large or larger. The real moments on neptunium, and their order, may be quite different, or they may vanish.", "r²SCAN puts the filled 5f levels of neptunium too high and the empty ones too low, so the real gap may be much wider than r²SCAN's, as it was by 1.5 to 2 eV in our tests of three dioxides.", "With spin–orbit coupling a gap in r²SCAN+rVV10 is usually too narrow, so it needn't be nearer the real one than the gap without."], "caution": "Some of these results are doubtful; see the notes after them.", "values": {"magnetic_order": "antiferromagnetic", "kind_of_order_is_decided_in_this_method": true, "net_moment_μB_per_formula_unit": 0.0, "site_moments_μB": {"Np": [2.35, -2.35], "Br2": [0.1, -0.1]}, "with_spin_orbit": {"sizes_of_spin_moments_μB": {"Np": 2.18}}, "without_it_on_the_same_k_points": {"sizes_of_spin_moments_μB": {"Np": 2.35}}, "list_of_orders": [{"order": "the ground state's order (spins opposed in all of the Np–Np pairs at 6.62 Å and all at 8.53 Å)", "energy_meV_per_magnetic_atom": -1.0}, {"order": "spins opposed in half of the Np–Np pairs at 6.62 Å and none at 8.53 Å", "energy_meV_per_magnetic_atom": -0.5}, {"order": "spins opposed in all of the Np–Np pairs at 6.62 Å and none at 8.53 Å", "energy_meV_per_magnetic_atom": -0.5}, {"order": "spins opposed in none of the Np–Np pairs at 6.62 Å and all at 8.53 Å", "energy_meV_per_magnetic_atom": -0.4}, {"order": "parallel spins", "energy_meV_per_magnetic_atom": 0}]}, "structure": {"cell": {"a": 6.926, "b": 11.285, "c": 8.528, "beta": 109.75}, "sites": [["Np", "2a", 0, 0, 0], ["I", "2d", 0, 0.5, 0.5], ["Br", "4i", 0.4285, 0, 0.1683], ["Br", "8j", 0.0473, 0.1637, 0.7968]], "relaxed_in": "r²SCAN+rVV10", "starting_structure": "a calculated one from the Alexandria database"}, "ground_state": {"method": "r²SCAN+rVV10", "program": "dft", "energy_above_hull_meV_per_atom": 62}, "notes_on_the_results": {"notes": ["By their coarse meshes of k-points, the list's energies can be several meV off.", "Spins are opposed in all of the Np–Np pairs at 6.62 Å and in none at 6.93 Å. With its spins parallel, the net moment is 2.00 μB per formula unit, which counts the spin outside the spheres too.", "This is the lowest state found from 11 collinear starts. The list's distances and energies, per Np, are from rougher runs with fewer k-points, on the structure relaxed from parallel spins. With the full k-points, and relaxed only where that promised a gain, this state lies 0.8 meV per Np below parallel spins. Relaxing this order promised next to no gain, so its structure is the one to which the parallel start relaxed. The list leaves out further states, from −0.3 up."]}}